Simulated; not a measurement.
{"title": "The binding of Mn–N pairs in Ir", "host": {"structure": "face-centred cubic", "space_group": "Fm-3m (225)", "sites_in_the_supercell": 108, "its_shortest_side_Å": 11.6}, "method": "Plane-wave PAW DFT in VASP 6.6.1, at 0 K and with no zero-point energy, in one periodic supercell of the ideal crystal. The learned potential PET-MAD proposed starts, and r²SCAN relaxed them. PBEsol and RPBE are single points on those structures, scaled to each one's own volume, and might themselves prefer others. All three share r²SCAN's corrections for a denser k-mesh and for elastic images. Relaxations were at a fixed lattice, at 420 eV on a 2×2×2 shifted mesh. The pairs' began shaken, and any symmetry that they nearly ended with was then made exact. The guests' values are from final single points at 500 eV, on a 4×4×4 shifted mesh, with Gaussian smearing of 0.2 eV extrapolated to none. The denser mesh is 6×6×6 shifted, with r²SCAN's density held, so VASP warns of its stress and forces, which aren't used. The potential relaxed 35 placings of the pair, and r²SCAN 3 of those: the nearest few, and the potential's lowest. So a lower form, or a bound one further apart, can have been missed. Sites are compared without the correction for images, with a replaced atom going to the bulk. Alone, Mn was relaxed with spin. The pairs were relaxed with spin, from one set of starting moments. A run with spin began with a few cycles of PBEsol+U, which aren't meant to converge, so that its moments started full. No value has a U.", "definitions": "A binding energy is the total energy of the two lone guests' cells, less that of the pair's cell and the perfect one, so it's positive where they attract. It's corrected for each cell's elastic energy with its periodic images, by point dipoles in an anisotropic continuum, from r²SCAN's stresses and stiffness in all three methods. Each guest is on the site that r²SCAN found lowest for it alone, of those listed as tried, and may shift in a pair. Only the lowest place of each sort is given, and another, such as a second kind of void, can lie within 0.03 eV. The host lacks only the atoms that the guests replace. No further vacancy, antisite or third guest takes part, and nothing precipitates, though any of those may lie far lower. Spins are collinear, with no spin–orbit coupling. A relaxation volume is that by which the free crystal would swell, and a moment is that in the atom's own sphere. A guest's neighbours are the host's atoms up to 0.35 Å beyond its nearest. A lone guest's offset of under 0.1 Å from its site may only be left from a shaken start.", "lab_check": "Pairs of a substitutional and an interstitial guest missed our mark against measurements. For O with Ti, V and Ta in Nb, r²SCAN binds too weakly by 0.19, 0.14 and 0.24 eV (27, 25 and 80%), so its mean error is 37% of their mean binding, where the mark was 30%. The signs and the order are right. Those measurements (Lauf and Altstetter, Acta Metall. 27, 1979) rest on a model of trapping in alloys of a few per cent. No other host, and no interstitial but O, was checked.", "known_errors": "The cell's size is probably the largest error. Going from 108 to 256 atoms moved r²SCAN's binding energy of the closest pair by 0.004 eV (2%) for Al–Al in Cu and 0.005 (10%) for Cu–Cu in Al, but by 0.08 (48%) for Ti–O in Al, whose greatest fell by 0.06 (60%). So one of under about 0.1 eV may be the cell's, even where the methods agree. Relaxing at the coarser settings can leave 0.02 eV, which is 20% of a weak binding of 0.1 eV. In five cases, denser meshes moved r²SCAN's by up to 0.024 eV (at most 14% of a case's largest), and the other two methods', with the shared correction, by up to 0.04 (at most 42%). In two, a higher cutoff with harder datasets moved them by up to 0.008 eV (5%). Those tests moved a lone guest's relaxation volume by up to 1.3 Å³ (20%). A harder search with the same potential, from another seed, found no lower pair in 6 of 6 cases. All these tests were in Al or Cu, but for one of the self-consistent mesh in Mo. Halving the smearing moves a binding energy by 0.005 eV on average (5% of a weak one), and by up to 0.025. No second code has repeated these values.", "host's_volume_per_atom_Å³": {"r²SCAN": 14.3, "PBEsol": 14.09, "RPBE": 14.69}, "lone_guests_in_r²SCAN": {"Mn": {"site": "in place of Ir", "neighbours_Å": "12 Ir at 2.71", "off_its_site_Å": 0.0, "Bader_charge": 0.99, "moment_μB": 3.54, "relaxation_volume_Å³": -1.0, "principal_elastic_dipoles_eV": [-2.4, -2.4, -2.4]}, "N": {"site": "between the sites", "other_sites_tried_eV_above_it": {"off-centre in a vacancy of Ir": 0.85}, "neighbours_Å": "4 Ir at 1.91", "Bader_charge": -0.85, "relaxation_volume_Å³": 10.7, "principal_elastic_dipoles_eV": [25.2, 25.2, 25.2]}}, "pairs": [{"distance_Å": 1.8, "binding_energy_eV": {"r²SCAN": 0.557, "PBEsol": 0.766, "RPBE": 0.609}, "of_which_the_corrections_eV": {"for_images": -0.018, "to_the_densest_mesh": 0.02}, "r²SCAN": {"shared_neighbours": 0, "change_in_relaxation_volume_Å³": -1.8, "host's_largest_move_Å": 0.21, "Mn": {"neighbours_Å": "3 Ir at 2.56, 6 Ir at 2.73", "off_its_site_Å": 0.23, "Bader_charge": 1.07, "moment_μB": 3.04}, "N": {"neighbours_Å": "3 Ir at 1.91", "Bader_charge": -0.93, "moment_μB": -0.08}}}, {"distance_Å": 3.22, "binding_energy_eV": {"r²SCAN": 0.037, "PBEsol": 0.001, "RPBE": 0.022}, "of_which_the_corrections_eV": {"for_images": -0.006, "to_the_densest_mesh": 0.011}, "r²SCAN": {"shared_neighbours": 2, "change_in_relaxation_volume_Å³": 0.2, "host's_largest_move_Å": 0.24, "Mn": {"neighbours_Å": "2 Ir at 2.70, 3 Ir at 2.71, 3 Ir at 2.73, 2 Ir at 2.74, 2 Ir at 2.75", "off_its_site_Å": 0.02, "Bader_charge": 0.98, "moment_μB": 3.6}, "N": {"neighbours_Å": "4 Ir at 1.91", "Bader_charge": -0.86, "moment_μB": 0.0}}}, {"distance_Å": 4.22, "binding_energy_eV": {"r²SCAN": 0.057, "PBEsol": 0.104, "RPBE": 0.071}, "of_which_the_corrections_eV": {"for_images": -0.01, "to_the_densest_mesh": 0.004}, "r²SCAN": {"shared_neighbours": 1, "change_in_relaxation_volume_Å³": -0.3, "host's_largest_move_Å": 0.28, "Mn": {"neighbours_Å": "1 Ir at 2.54, 1 Ir at 2.65, 2 Ir at 2.69, 2 Ir at 2.70, 2 Ir at 2.71, 2 Ir at 2.74, 2 Ir at 2.78", "off_its_site_Å": 0.06, "Bader_charge": 0.98, "moment_μB": 3.46}, "N": {"neighbours_Å": "3 Ir at 1.91, 1 Ir at 1.92", "Bader_charge": -0.85, "moment_μB": -0.01}}}], "greatest_binding_energy_of_these_eV": {"r²SCAN": 0.557, "PBEsol": 0.766, "RPBE": 0.609}, "the_methods'_agreement": {"the_closest_form": "attracts in r²SCAN, PBEsol and RPBE", "each_method's_lowest_form": "attracts in r²SCAN, PBEsol and RPBE", "methods_that_prefer_another_form_than_r²SCAN's_by_over_0.02_eV": "none"}, "pairing_constant": {"about": "The number of pairs over the product of the lone guests' numbers, all three counted per host atom, in a dilute solution at equilibrium. It's summed over the listed forms that bind, each by its number of orientations, and has no vibrational or magnetic entropy, so it's good only to an order of magnitude at best. It's less sure where a lone guest rattles on its site, as F does in Cu, whose 24 orientations could as well count as one. The guests may not move fast enough to reach it.", "log10_at_100_°C": {"r²SCAN": 8.1, "PBEsol": 10.9, "RPBE": 8.8}, "log10_at_400_°C": {"r²SCAN": 4.8, "PBEsol": 6.3, "RPBE": 5.2}}, "atoms_near_r²SCAN's_lowest_pair_Å": "Mn 0.00 0.00 0.00; N 1.04 1.04 1.04; Ir -0.01 2.17 2.17; Ir 2.17 2.17 -0.01; Ir 2.17 -0.01 2.17; Ir -1.81 -1.81 0.13; Ir -1.81 0.13 -1.81; Ir 0.13 -1.81 -1.81; Ir -1.80 2.05 0.12; Ir -1.80 0.12 2.05; Ir 0.12 -1.80 2.05; Ir 0.12 2.05 -1.80; Ir 2.05 -1.80 0.12; Ir 2.05 0.12 -1.80; Ir 0.12 3.99 0.12; Ir 0.12 0.12 3.99; Ir 3.99 0.12 0.12; Ir 3.99 2.06 2.06; Ir 2.06 3.99 2.06; Ir 2.06 2.06 3.99", "doubts": ["Some of these results are doubtful; see the notes after them."], "notes_on_the_results": {"doubts": ["The methods' moments differ by over 1 μB in the pair at 1.80 Å and the pair at 4.22 Å. r²SCAN tends to overstate moments in metals, but any of them may also have missed its lowest state."]}, "run_times": ["a reference's energy against its size, by r²SCAN in VASP (1 atoms): 72 s on 32 vCPUs (AMD EPYC).", "a reference's energy against its size, by PBEsol in VASP (1 atoms): 39 s on 32 vCPUs (AMD EPYC).", "a reference's energy against its size, by RPBE in VASP (1 atoms): 39 s on 32 vCPUs (AMD EPYC).", "a relaxation by r²SCAN at the quick settings, in VASP, 10 runs (108 to 109 atoms): 676 to 4,556 s each on 32 vCPUs (AMD EPYC, Intel Xeon).", "the strained host, for its stiffness, by r²SCAN in VASP, 6 runs (1 atoms): 313 to 358 s each on 32 vCPUs (AMD EPYC, Intel Xeon).", "tests of the perfect cell for a distortion and a moment, by r²SCAN in VASP (108 atoms): 4,508 s on 32 vCPUs (AMD EPYC).", "a single point by r²SCAN at the final settings, and on a denser mesh with its density held, in VASP, 7 runs (108 to 109 atoms): 1,880 to 26,116 s each on 32 vCPUs (AMD EPYC, Intel Xeon).", "a search with the learned potential PET-MAD, 6 runs: 50 to 150 s each on 8 vCPUs (AMD EPYC, Intel Xeon).", "a single point by PBEsol at the final settings, in VASP, 6 runs (108 to 109 atoms): 328 to 13,745 s each on 32 vCPUs (AMD EPYC, Intel Xeon).", "a single point by RPBE at the final settings, in VASP, 6 runs (108 to 109 atoms): 547 to 12,734 s each on 32 vCPUs (AMD EPYC, Intel Xeon)."]}